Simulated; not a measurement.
{"formula": "NbOBr3", "space_group": "P-42_1m", "property": "Raman spectrum", "method": {"name": "harmonic modes at Γ, from force constants by displacements in r²SCAN+rVV10, and Born charges and Raman tensors by perturbation theory in r²SCAN, with Placzek's formula for a powder's areas at 532 nm and 300 K, off resonance", "program": "The DFT code, with our own scripts for the modes, their symmetries and their areas", "known_error": "In our tests on 40 insulators, half of 110 measured Raman lines were met within 1.4%, and nine in ten within 7%; the line of largest area was the one that is measured strongest in 8 of 10 crystals (whose spectra we took from memory), and no efficiency was set against a measured one."}, "notes": ["Strongest means of largest area. Widths aren't calculated, and a narrow line may stand taller.", "Only a few kinds of bond are examined in naming a mode's motion, so it may also stretch others.", "Stability away from Γ wasn't calculated.", "The remaining notes are on the crystal's structure and ground state.", "The gap of a halide in r²SCAN+rVV10 is typically 25 to 35% too narrow, by our tests."], "caution": "Some of these results are doubtful; see the notes after them.", "structure": {"cell": {"a": 11.576, "c": 3.884}, "sites": [["Nb", "4e", 0.1255, 0.6255, 0.204], ["O", "4e", 0.1153, 0.6153, 0.7458], ["Br", "4e", 0.3933, 0.8933, 0.7381], ["Br", "8f", 0.1058, 0.8346, 0.2532]], "relaxed_in": "r²SCAN+rVV10", "starting_structure": "a calculated one from the Materials Project"}, "values": {"lines_allowed_by_symmetry": 37, "strongest_line_cm-1": 619, "strongest_line_percent_of_area": 48, "strongest_line_efficiency_1e-9_per_cm_per_sr": 5700, "total_efficiency_1e-9_per_cm_per_sr": 12000, "lines": [{"frequency_cm-1": 21, "symmetry": "B1", "area_percent_of_strongest": null, "kinetic_energy_and_motion": "Br 68%, Nb 28%"}, {"frequency_cm-1": 32, "symmetry": "A1", "area_percent_of_strongest": null, "kinetic_energy_and_motion": "Br 66%, Nb 29%"}, {"frequency_cm-1": 41, "symmetry": "E", "area_percent_of_strongest": null, "kinetic_energy_and_motion": "Br 61%, Nb 32%"}, {"frequency_cm-1": 48, "symmetry": "E", "area_percent_of_strongest": null, "kinetic_energy_and_motion": "Br 73%, Nb 24%"}, {"frequency_cm-1": 61, "symmetry": "E", "area_percent_of_strongest": "<1", "kinetic_energy_and_motion": "Br 97%"}, {"frequency_cm-1": 66, "symmetry": "B1", "area_percent_of_strongest": "<1", "kinetic_energy_and_motion": "Br 96%"}, {"frequency_cm-1": 71, "symmetry": "A1", "area_percent_of_strongest": 2, "kinetic_energy_and_motion": "Br 83%"}, {"frequency_cm-1": 71, "symmetry": "B1", "area_percent_of_strongest": "<1", "kinetic_energy_and_motion": "Br 82%"}, {"frequency_cm-1": 73, "symmetry": "E", "area_percent_of_strongest": 3, "kinetic_energy_and_motion": "Br 100%"}, {"frequency_cm-1": 78, "symmetry": "B2", "area_percent_of_strongest": "<1", "kinetic_energy_and_motion": "Br 76%, Nb 17%"}, {"frequency_cm-1": 81, "symmetry": "E", "area_percent_of_strongest": 5, "kinetic_energy_and_motion": "Br 100%"}, {"frequency_cm-1": 81, "symmetry": "A1", "area_percent_of_strongest": "<1", "kinetic_energy_and_motion": "Br 96%"}, {"frequency_cm-1": 82, "symmetry": "B2", "area_percent_of_strongest": 1, "kinetic_energy_and_motion": "Br 88%"}, {"frequency_cm-1": 87, "symmetry": "B2", "area_percent_of_strongest": 23, "kinetic_energy_and_motion": "Br 87%"}, {"frequency_cm-1": 88, "symmetry": "A1", "area_percent_of_strongest": "<1", "kinetic_energy_and_motion": "Br 73%, Nb 20%"}, {"frequency_cm-1": 93, "symmetry": "E", "area_percent_of_strongest": "<1", "kinetic_energy_and_motion": "Br 89%"}, {"frequency_cm-1": 117, "symmetry": "E", "area_percent_of_strongest": 1, "kinetic_energy_and_motion": "Nb 64%, Br 30%"}, {"frequency_cm-1": 122, "symmetry": "B2", "area_percent_of_strongest": "<1", "kinetic_energy_and_motion": "Nb 59%, Br 36%"}, {"frequency_cm-1": 123, "symmetry": "A1", "area_percent_of_strongest": 26, "kinetic_energy_and_motion": "Nb 58%, Br 38%"}, {"frequency_cm-1": 140, "symmetry": "B1", "area_percent_of_strongest": 2, "kinetic_energy_and_motion": "Br 92%"}, {"frequency_cm-1": 154, "symmetry": "E", "area_percent_of_strongest": "<1", "kinetic_energy_and_motion": "Br 91%"}, {"frequency_cm-1": 183, "symmetry": "B2", "area_percent_of_strongest": 2, "kinetic_energy_and_motion": "Br 88%"}, {"frequency_cm-1": 185, "symmetry": "A1", "area_percent_of_strongest": 7, "kinetic_energy_and_motion": "Br 87%"}, {"frequency_cm-1": 189, "symmetry": "E", "area_percent_of_strongest": "<1", "kinetic_energy_and_motion": "Br 80%, Nb 19%"}, {"frequency_cm-1": 256, "symmetry": "B1", "area_percent_of_strongest": "<1", "kinetic_energy_and_motion": "O 67%, Br 29%"}, {"frequency_cm-1": 257, "symmetry": "E", "area_percent_of_strongest": "<1", "kinetic_energy_and_motion": "O 69%, Br 27%"}, {"frequency_cm-1": 261, "symmetry": "E", "area_percent_of_strongest": "<1", "kinetic_energy_and_motion": "Br 48%, O 39%"}, {"frequency_cm-1": 263, "symmetry": "B2", "area_percent_of_strongest": 1, "kinetic_energy_and_motion": "O 58%, Br 36%"}, {"frequency_cm-1": 264, "symmetry": "A1", "area_percent_of_strongest": 8, "kinetic_energy_and_motion": "O 55%, Br 39%"}, {"frequency_cm-1": 268, "symmetry": "B1", "area_percent_of_strongest": 3, "kinetic_energy_and_motion": "Nb 46%, Br 34%, O 20%"}, {"frequency_cm-1": 276, "symmetry": "E", "area_percent_of_strongest": "<1", "kinetic_energy_and_motion": "O 52%, Nb 34%"}, {"frequency_cm-1": 308, "symmetry": "A1", "area_percent_of_strongest": 18, "kinetic_energy_and_motion": "Nb 49%, O 33%, Br 18%"}, {"frequency_cm-1": 316, "symmetry": "B2", "area_percent_of_strongest": 1, "kinetic_energy_and_motion": "Nb 51%, O 31%, Br 19%"}, {"frequency_cm-1": 322, "symmetry": "E", "area_percent_of_strongest": "<1", "kinetic_energy_and_motion": "Nb 59%, Br 21%, O 20%"}, {"frequency_cm-1": 618, "symmetry": "E", "area_percent_of_strongest": "<1", "kinetic_energy_and_motion": "O 90%; stretches Nb–O"}, {"frequency_cm-1": 619, "symmetry": "A1", "area_percent_of_strongest": 100, "kinetic_energy_and_motion": "O 90%; stretches Nb–O"}, {"frequency_cm-1": 619, "symmetry": "B2", "area_percent_of_strongest": "<1", "kinetic_energy_and_motion": "O 90%; stretches Nb–O"}], "optical_modes_by_where_symmetry_allows_them": {"Raman": "9A1 + 6B1", "Raman and infrared": "8B2 + 14E", "neither Raman nor infrared": "6A2"}, "mean_electronic_permittivity": 4.63}, "ground_state": {"method": "r²SCAN+rVV10", "program": "dft", "energy_above_hull_meV_per_atom": 0, "magnetic_order": "none"}, "notes_on_the_results": {"notes": ["Its lines under 50 cm⁻¹ aren't counted among the strongest, in the shares or in the efficiencies. They lie close to the laser's own line, and their areas go nearly as the inverse square of an unsure frequency. As calculated, and in percent of the strongest line above 50 cm⁻¹, those areas are 1 at 21, under 1 at 32, under 1 at 41 and 6 at 48 cm⁻¹.", "In the vibration at 619 cm⁻¹, with the largest move of an atom taken as 0.1 Å, the first-order changes of length include −0.11 to +0.11 Å for Nb–O (1.79 to 2.11 Å long).", "For the three strongest lines above 50 cm⁻¹, the sites with at least 15% of the kinetic energy are: O (90%) in the A1 line at 619 cm⁻¹; Nb (58%), Br2 (20%) and Br1 (18%) in the A1 line at 123 cm⁻¹; Br2 (85%) in the B2 line at 87 cm⁻¹. An element's sites are numbered in the structure's order.", "With a least direct gap of only 2.23 eV in r²SCAN+rVV10, the Raman strengths are rough, and in our test a gap of 1.2 eV gave ZnO the wrong strongest line. They grow fast as a gap narrows, so any error in the gap shows in them, and a laser of 2.33 eV that is near the real gap, or above it, gives other strengths, by resonance.", "Polar modes are given at their transverse frequencies, with only the Raman area that is scattered within about 15 cm⁻¹ of those. Their longitudinal and oblique waves scatter at other frequencies, up to 820 cm⁻¹, and are left out of the lines, the total and the shares."]}, "run_times": {"this_property": ["r²SCAN+rVV10 finite-difference Γ-point phonons with their ground state (20 atoms, 32 k-points): 1.7 min on 16 vCPUs (AMD EPYC).", "r²SCAN DFPT permittivity and Born charges with their ground state (20 atoms, 32 k-points, further k-points of its own for the field's response): 31 s on 16 vCPUs (AMD EPYC).", "r²SCAN DFPT Raman tensors and χ⁽²⁾ with their ground state (20 atoms, 24 k-points, 81-point k-mesh for the density and further k-points of its own for the field's response): 2.6 min on 16 vCPUs (AMD EPYC).", "Together these used 77 vCPU-minutes."]}}